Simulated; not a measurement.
{"formula": "Co", "space_group": "P6_3/mmc", "property": "sound speeds, the Debye temperature, and rough estimates of the thermal conductivity", "method": {"name": "Christoffel's equation for sound, starting from the crystal as relaxed in RPBE", "program": "dft", "run_in": "RPBE", "by_quantity": ["Debye temperature, longitudinal speed of sound, transverse speed of sound: RPBE, from the elastic constants"], "in_general": "The elastic constants, from strained cells in the ground state's own method, give the speeds and the Debye temperature. Cahill's model gives the conductivity of a glass, and Slack's formula a rough one for the crystal, with no scattering calculated and the anharmonicity guessed from Poisson's ratio. In our test on 51 measured crystals, with r²SCAN's elastic constants, Slack's was typically off by a factor of 2.6, either way. The ground state's own program gives the stresses. Our own scripts fit the elastic constants to them, and apply the published formulas."}, "values": {"longitudinal_sound_speed_of_a_polycrystal_in_km/s": 6.07, "shear_sound_speed_of_a_polycrystal_in_km/s": 3.3, "Debye_mean_of_the_sound_speeds_in_km/s": 3.67, "highest_sound_speed_in_any_direction_in_km/s": 6.54, "lowest_sound_speed_in_any_direction_in_km/s": 3.14, "acoustic_impedance_of_a_polycrystal_in_MRayl": 53.1, "Debye_temperature_from_the_elastic_constants_in_K": 489, "least_lattice_thermal_conductivity_at_300_K_by_Cahill's_model_in_W/(m_K)": 1.19, "lattice_thermal_conductivity_at_300_K_by_Slack's_formula_in_W/(m_K)": null}, "structure": {"cell": {"a": 2.517, "c": 4.072}, "sites": [["Co", "2c", "1/3", "2/3", 0.25]], "relaxed_in": "RPBE", "starting_structure": "a measured one from the Crystallography Open Database"}, "notes_on_the_results": {"notes": ["Sound, from the elastic constants by the DFT code's RPBE: in a polycrystal 6.07 km/s lengthwise and 3.30 in shear, from a bulk modulus of 195 GPa, a shear modulus of 95.7 GPa and a density of 8.76 g/cm³. Its acoustic impedance is 53.1 MRayl.", "The three waves' speeds in km/s are 6.13, 3.17 and 3.14 along a; 6.54, 3.17 and 3.17 along c. Over all directions they range from 3.14 to 6.54.", "Debye temperature: 489 K, from a mean speed of 3.67 km/s, which is over the single crystal's directions and weights the slowest waves most.", "Cahill's model gives 1.19 W/(m K) at 300 K for the conductivity that its lattice would have as a glass, which is roughly the least that it could have.", "In RPBE it is a metal, whose electrons carry and scatter heat, so Slack's estimate is left out."]}, "run_times": {"this_calculation": ["RPBE relaxation in a fixed cell for the elastic constants, 5 runs (2 atoms, 20,480 k-points, spin-polarised): from 9 s (1 step) to 89 s (3 steps) on 16 vCPUs, summing to 3.5 min."]}}